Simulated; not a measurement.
{"formula": "K3Ba2UO6", "space_group": "C2/m", "property": "relaxed structure and formation energy", "method": {"name": "r²SCAN+U (U = 1 eV on uranium)", "program": "our DFT code", "known_error": "On oxides and halides of Ce and uranium in our tests, it missed measured formation enthalpies by 0.04 eV per atom on average."}, "notes": ["A learned potential took the relaxation's first steps, and DFT finished it. No distortion of lower symmetry was looked for, except any that an order of spins or orbitals brings, so the crystal may be unstable against one.", "The values with spin–orbit coupling rest on a further run, with no atom moved and the spins started along c. All the others leave it out.", "The hull is built from a list of measured and predicted phases of these elements, in the same method. Most of those were relaxed by a learned potential and then loosely by DFT, which in a few left the potential's cell as it was.", "The energies of the metals with a U, and of O₂, F₂ and Cl₂, each have a shift that is fitted to measured formation enthalpies.", "A label such as K1 counts that element's sites, in the structure's order.", "The formation energy is relative to bcc K, bcc Ba, uranium's fitted energy and O₂'s fitted energy.", "Our list of phases has no other structure of this formula, so none was compared.", "The moments on uranium are the spins alone, without the orbital moment, which opposes the spin and is usually as large or larger. The real moments on uranium, and their order, may be quite different, or they may vanish.", "Uranium has no stable isotope, so this crystal is radioactive.", "The formation energy isn't corrected for spin–orbit coupling.", "In our tests on UO₂, CeO₂ and CeF₃, the gap in r²SCAN+U was about 1 to 3 eV too narrow (against the measured gaps in Chen and Kaltsoyannis, J. Phys. Chem. C 126, 11426, 2022; Lukens et al., Chemical Science, 2023; and Itoh et al., Journal of Luminescence, 2009).", "With spin–orbit coupling a gap in r²SCAN+U is usually too narrow, so it needn't be nearer the real one than the gap without.", "r²SCAN+U can choose the wrong magnetic order, or give one to a crystal that really has none."], "caution": "Some of these results are doubtful; see the notes after them.", "values": {"formation_energy_eV_per_atom": -2.719, "energy_above_hull_meV_per_atom": 0, "band_gap_eV": 2.44, "gap_is_direct": false, "least_direct_gap_eV": 2.45, "density_g_per_cm3": 5.2, "volume_Å3_per_atom": 19.32, "magnetic_order": "ferromagnetic", "kind_of_order_is_decided_in_this_method": false, "net_moment_μB_per_formula_unit": 1.0, "band_gap_with_spin_orbit_eV": 2.28, "dimensions_of_bonding": 3, "is_polar": false, "nearest_neighbours_Å": {"U–O": 2.18, "Ba–O": 2.68, "K–O": 2.72}, "neighbours": {"K1": "6 O (4 at 2.75 and 2 at 3.19 Å) [KO₆ octahedron, uneven bonds, angles 70 to 110°]", "K2": "6 O (2 at 2.72, 2 at 2.75 and 2 at 3.24 Å) [KO₆ octahedron, uneven bonds, angles 70 to 103°]", "Ba": "6 O (2 at 2.68, 2 at 2.69 and 2 at 2.70 Å)", "U": "6 O (2 at 2.18 and 4 at 2.19 Å) [UO₆ octahedron]", "O1": "1 U at 2.18 Å, 2 Ba at 2.68 Å and 3 K (2 at 2.72 and 1 at 3.19 Å)", "O2": "1 U at 2.19 Å, 2 Ba at 2.69 and 2.70 Å and 3 K (2 at 2.75 and 1 at 3.24 Å)"}, "shortest_distances_of_other_pairs_Å": {"K–K": 3.62, "K–U": 3.75, "K–Ba": 3.78, "Ba–Ba": 3.79, "Ba–U": 3.8}, "lowest_mixture_of_other_formulas": [{"formula": "K3UO4", "space_group": "P2/c", "share_of_atoms": 0.667, "formation_energy_eV_per_atom": -2.591, "structure_is_by_analogy": true}, {"formula": "BaO", "space_group": "Fm-3m", "share_of_atoms": 0.333, "formation_energy_eV_per_atom": -2.833, "structure_is_from": "the Materials Project"}], "energy_above_that_mixture_meV_per_atom": -47}, "structure": {"cell": {"a": 6.572, "b": 11.421, "c": 6.562, "beta": 109.73}, "sites": [["K", "2a", 0, 0, 0], ["K", "4g", 0, 0.3416, 0], ["Ba", "4h", 0, 0.1673, 0.5], ["U", "2d", 0, 0.5, 0.5], ["O", "4i", 0.287, 0, 0.6932], ["O", "8j", 0.2039, 0.362, 0.6985]], "relaxed_in": "r²SCAN+U (U = 1 eV on uranium)", "before_relaxation": {"source": "a calculated one from the Alexandria database", "space_group": "C2/m", "cell": {"a": 6.626, "b": 11.531, "c": 6.664, "beta": 109.51}, "sites": [["K", "2a", 0, 0, 0], ["K", "4g", 0, 0.3445, 0], ["Ba", "4h", 0, 0.1675, 0.5], ["U", "2d", 0, 0.5, 0.5], ["O", "4i", 0.2882, 0, 0.6918], ["O", "8j", 0.2022, 0.3633, 0.6972]]}}, "repeats": [{"of": "relaxation and ground state", "report": ["VASP relaxed K₃Ba₂UO₆ again in r²SCAN+U, from our DFT code's structure and magnetic order, with VASP's own PAW files. Our DFT code's values are in brackets.", "It has space group C2/m, with a = 6.576 Å (6.572 Å), b = 11.425 Å (11.421 Å), c = 6.562 Å (6.562 Å), β = 109.74° (109.73°), and no atom shifted by more than 0.003 Å within the cell.", "Formation energy: −2.713 eV per atom (−2.719).", "Volume: 19.33 Å³ per atom (19.32).", "Gap: 2.40 eV (2.44).", "Net moment: 1.00 μB per formula unit (1.00).", "Largest site moment: 0.93 μB (0.91).", "VASP's U acts within its atomic spheres, on other orbitals than our DFT code's, so the codes differ more than they would without a U. VASP's fitted energies for U and O were matched to our DFT code's results, so the formation energies agree partly by construction.", "The repeat ended in the magnetic order that it was started in.", "VASP can't search for the lowest filling of the f orbitals, so it was started from the one that our DFT code found, and kept that. Started from free atoms instead, it finds the same filling."], "run_times": {"this_calculation": ["The learned potential PET-OMat, finite-difference Hessian to precondition DFT's relaxation (12 atoms): 8 s on 4 vCPUs (AMD EPYC)."]}}], "notes_on_the_results": {"notes": ["The lowest orders that were compared lie within 1 meV per magnetic atom of each other, so in this method the crystal would order only below about 10 K, if at all, unless other pairs of spins couple more strongly.", "Through its 6 O, Ba shares edges with 3 Ba and 3 U. Through its 6 O, U shares edges with 6 Ba. That count leaves out K.", "The relaxed crystal is itself among the listed phases, one from Alexandria.", "The magnetic order is undecided, since the lowest states are too close to rank with confidence.", "The gap depends on the order: in r²SCAN+U and on the same k-points, another state, with opposed spins and no net moment, has a gap that is 0.08 eV wider.", "Occupations of the f shells' natural orbitals, out of 1 for each spin, with U = 1 eV on uranium: U, majority 0.99, 0.23, 0.22 × 2, 0.09, 0.08 × 2 and minority 0.18, 0.16 × 2, 0.09, 0.08 × 2, 0.00. These 5f orbitals are found without spin–orbit coupling, which would mix them, so the real states are combinations of them.", "The electrons with a U may settle in several states, and this is the lowest that a search found in this cell.", "The band gap is indirect, from Γ to a point near k = (0.03, 0.58, −0.03). Both edges of the gap belong to the majority spin. The least direct gap within one spin lies at a point near k = (0, 0.53, 0). Here k is in the reciprocal axes of the conventional cell."]}, "run_times": {"relaxation_and_ground_state": ["The learned potential PET-OMat, first guess at the structure, which DFT may not use (12 atoms): 10 s on 4 vCPUs (AMD EPYC).", "Our DFT code, r²SCAN+U single point, 11 runs: from 13 s (12 atoms, 36 k-points, light settings) to 58 s (24 atoms, 18 k-points, spin-polarised, light settings) on 4 vCPUs (Intel Xeon), summing to 6.6 min.", "Our DFT code, r²SCAN+U single point, 4 runs (spin-polarised): from 24 s (24 atoms, 18 k-points, light settings) to 50 s (24 atoms, 96 k-points) on 16 vCPUs (Intel Xeon), summing to 2.3 min.", "Our DFT code, r²SCAN+U search for the lowest filling of the orbitals, 2 runs (12 atoms, 18 k-points, spin-polarised, light settings): 17 s to 2.3 min each on 4 vCPUs (Intel Xeon).", "Our DFT code, r²SCAN+U relaxation (12 atoms, 36 k-points, spin-polarised, 6 steps): 44 s on 16 vCPUs (Intel Xeon).", "Our DFT code, r²SCAN+U single point with band energies, 2 runs (12 atoms, 192 k-points, spin-polarised): 41 s (bands at 14 k-points) and 70 s (bands at 94 k-points) on 16 vCPUs (Intel Xeon).", "Our DFT code, r²SCAN+U single point with band energies (12 atoms, 3×3×3 k-mesh, bands at 18 k-points, spin-polarised): 41 s on 4 vCPUs (Intel Xeon).", "Our DFT code, r²SCAN+U+SOC single point with band energies, 2 runs (12 atoms, 3×3×3 k-mesh): 1.7 min (bands at 18 k-points) and 4.5 min (with a search for the band edges over many further k-points) on 16 vCPUs (Intel Xeon).", "Together these used 3.6 vCPU-hours."]}}